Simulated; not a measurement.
{"formula": "V6Mn2Al", "space_group": "C2/m", "property": "orbital make-up of the electronic states", "method": {"name": "r²SCAN, with Löwdin's projections of the states", "program": "our DFT code", "known_error": "In our tests on 61 crystals, our DFT code and VASP agreed within 0.05 eV on a centre and 1 point on a share nine times in ten, but another choice of orbitals often changes a share by 10 to 60% of itself, and typically moves a centre by 0.1 eV, or by 0.3 for an early metal's d and 0.7 for a metal's p."}, "notes": ["Our DFT code projects the states on free atoms' orbitals, made orthogonal by Löwdin's method, and our own script averages over energy, so counts and shares are approximate.", "A shell's centre is the mean energy of the middle 80% of its filled states, over all its element's atoms, and its marks are the means around their 10% and 90% points. Its count includes its share of the bonds, so a formally empty shell has one too.", "Energies are from the Fermi level, and states are counted down to −12 eV, or −17 for V 3d and Al 3p. A shell may have gaps between its marks, so its centre is a mean and needn't be a level. Weight in a distant band can pull a mark far out, and the centre too.", "Densities of states are of both spins, and are converged to about 5%, except beside narrow peaks and in dips. Those at the Fermi level are averaged over about 0.1 eV, so beside a steep edge they take in its tail.", "The rest of the states lies in shells that aren't named, such as most elements' outer s, or in no orbital, as between the atoms. Most metals' empty p shells aren't projected on, so their neighbours' counts and shares take in part of that weight.", "The remaining notes are on the crystal's structure and ground state.", "r²SCAN can give a metal moments that are too large, or that the real one lacks, and can choose the wrong order."], "structure": {"cell": {"a": 9.364, "b": 3.006, "c": 8.967, "beta": 108.85}, "sites": [["V", "4i", -0.0033, 0, 0.3315], ["V", "4i", 0.3229, 0, 0.113], ["V", "4i", 0.3359, 0, 0.4473], ["Mn", "4i", 0.3309, 0, 0.7704], ["Al", "2a", 0, 0, 0]], "relaxed_in": "r²SCAN", "starting_structure": "a calculated one from the Alexandria database"}, "values": {"filled_shells": {"V 3d": {"electrons_per_atom": 4.0, "centre_eV": -1.47, "lower_mark_eV": -3.2, "upper_mark_eV": -0.3}, "Mn 3d": {"electrons_per_atom": 5.8, "centre_eV": -2.25, "lower_mark_eV": -3.5, "upper_mark_eV": -0.7}, "Al 3p": {"electrons_per_atom": 2.6, "centre_eV": -2.97, "lower_mark_eV": -5.8, "upper_mark_eV": -0.7}}, "states_at_the_fermi_level_per_eV_per_atom": 0.9, "mean_states_per_eV_per_atom_in_ranges_from_the_fermi_level": {"−1.5 to 0 eV": 1.41, "−0.3 to 0 eV": 1.07, "0 to 0.3 eV": 0.76, "0 to 1.5 eV": 0.76}, "shares_at_the_fermi_level_percent": {"V 3d": 69, "Mn 3d": 14, "Al 3p": 3, "the rest": 14}, "states_at_the_fermi_level_per_eV_per_atom_of_its_element": {"V 3d": 0.94, "Mn 3d": 0.57, "Al 3p": 0.25}}, "ground_state": {"method": "r²SCAN", "program": "our DFT code", "energy_above_hull_meV_per_atom": 77, "magnetic_order": "antiferromagnetic"}, "notes_on_the_results": {"notes": ["Within 1.5 eV of the Fermi level the density of states, per eV and atom and averaged over about 0.1 eV, is highest (1.77) at −1.00 eV. Within 1.5 eV of the Fermi level it is lowest (0.40) at +0.50 eV."]}, "run_times": {"this_property": ["Our DFT code, r²SCAN single point with density of states (18 atoms, 576 k-points, 3,388-point k-mesh for the density of states, spin-polarised): 3.6 min on 16 vCPUs (AMD EPYC)."]}}